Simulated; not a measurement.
{"formula": "RbCmW2O8", "space_group": "C2/c", "property": "relaxed structure and formation energy", "method": {"name": "r²SCAN", "program": "dft", "known_error": "On compounds of Pa to Cm in our tests, with or without rVV10, it missed over 50 measured formation enthalpies by 0.07 to 0.08 eV per atom and 147 volumes by 2.2% on average."}, "notes": ["DFT took every step of the relaxation. No distortion of lower symmetry was looked for, except any that an order of spins or orbitals brings, so the crystal may be unstable against one.", "The values with spin–orbit coupling rest on a further run, with no atom moved and the spins started along c. All the others leave it out. With Pa to Cm we haven't tested the coupling's effect on the formation energy against measurement, and it can differ much between functionals and between programs.", "The hull is built from a list of measured and predicted phases of these elements, in the same method. Most of those were relaxed by a learned potential and then loosely by DFT, which in a few left the potential's cell as it was.", "In our tests the cohesive energies of 22 transition metals missed by 0.4 eV per atom on average, and a compound carries its elements' errors in proportion.", "In our tests the cohesive energies of Th to Cm missed by up to 1 eV per atom.", "The density takes Cm's mass number as 247.", "A label such as O1 counts that element's sites, in the structure's order.", "The formation energy is relative to bcc Rb, antiferromagnetic distorted double hcp Cm, bcc W and O₂ molecules.", "Nearly all the compounds of Cm from which the hull is built are copies of like elements' compounds, so a missing competing phase is likelier than usual.", "Curium has no stable isotope, so this crystal is radioactive.", "In a wide-gap oxide of Ti, V, Nb, Ta, Mo or W, the gap in r²SCAN is typically 0 to 15% below the measured edge of absorption, by our tests.", "With spin–orbit coupling a gap in r²SCAN is usually too narrow, so it needn't be nearer the real one than the gap without.", "r²SCAN can choose the wrong magnetic order, or give one to a crystal that really has none."], "structure": {"cell": {"a": 10.807, "b": 10.636, "c": 7.65, "beta": 130.58}, "sites": [["Rb", "4e", 0, 0.1979, 0.25], ["Cm", "4e", 0, 0.7733, 0.25], ["W", "8f", 0.1929, 0.4992, 0.732], ["O", "8f", 0.0241, 0.3941, 0.9742], ["O", "8f", 0.1319, 0.0772, 0.6933], ["O", "8f", 0.1873, 0.4303, 0.4373], ["O", "8f", 0.2298, 0.1563, 0.1352]], "relaxed_in": "r²SCAN", "before_relaxation": {"source": "a guess, made by putting other elements into another crystal's structure, with its cell estimated from like compounds, by learned potentials and a fit to DFT's volumes", "space_group": "C2/c", "cell": {"a": 10.874, "b": 10.673, "c": 7.666, "beta": 130.69}, "sites": [["Rb", "4e", 0, 0.2018, 0.25], ["Cm", "4e", 0, 0.7753, 0.25], ["W", "8f", 0.1922, 0.4951, 0.7193], ["O", "8f", 0.0205, 0.3925, 0.9721], ["O", "8f", 0.1348, 0.0828, 0.6916], ["O", "8f", 0.1859, 0.4375, 0.4394], ["O", "8f", 0.2233, 0.1556, 0.1346]]}}, "values": {"formation_energy_eV_per_atom": -2.713, "energy_above_hull_meV_per_atom": 0, "cohesive_energy_eV_per_atom": 6.31, "band_gap_eV": 3.51, "gap_is_direct": false, "least_direct_gap_eV": 3.56, "density_g_per_cm3": 8.24, "volume_Å3_per_atom": 13.91, "magnetic_order": "antiferromagnetic", "kind_of_order_is_decided_in_this_method": true, "net_moment_μB_per_formula_unit": 0.0, "formation_energy_with_spin_orbit_eV_per_atom": -2.696, "band_gap_with_spin_orbit_eV": 2.86, "dimensions_of_bonding": 3, "is_polar": false, "nearest_neighbours_Å": {"W–O": 1.78, "Cm–O": 2.36, "Rb–O": 2.91}, "neighbours": {"Rb": "12 O at 2.91 to 3.40 Å [2 more O at 3.90 Å]", "Cm": "8 O (6 at 2.36 to 2.43 and 2 at 2.74 Å)", "W": "6 O at 1.78 to 2.33 Å [WO₆ octahedron, uneven bonds, angles 72 to 104°]", "O1": "2 W at 1.96 and 2.10 Å (108° apart), 1 Cm at 2.37 Å and 1 Rb at 3.10 Å", "O2": "1 W at 1.79 Å, 1 Cm at 2.36 Å and 2 Rb at 2.98 and 3.40 Å", "O3": "2 W at 1.78 and 2.33 Å (137° apart) and 2 Rb at 2.91 Å", "O4": "1 W at 1.83 Å, 2 Cm at 2.43 and 2.74 Å and 1 Rb at 3.16 Å"}, "shortest_distances_of_other_pairs_Å": {"W–W": 3.28, "Cm–W": 3.62, "Rb–W": 3.75, "Rb–Cm": 3.84}, "lowest_mixture_of_other_formulas": [{"formula": "Cm2W2O9", "space_group": "P2_1/c", "share_of_atoms": 0.542, "formation_energy_eV_per_atom": -2.912, "structure_is_by_analogy": true}, {"formula": "Rb2W2O7", "space_group": "P2_1/c", "share_of_atoms": 0.458, "formation_energy_eV_per_atom": -2.39, "structure_is_from": "the Materials Project"}], "energy_above_that_mixture_meV_per_atom": -40}, "notes_on_the_results": {"notes": ["Through its 8 O, Cm shares edges with 2 Cm and 2 W, and corners with 6 W. Through its 6 O, W shares edges with 1 Cm and 1 W, and corners with 3 Cm and 2 W (W–O–W 137°). That count leaves out Rb.", "Another structure of this formula, one built by analogy with a form of RbLaW₂O₈, in space group C2/m, lies 15 meV per atom above the crystal.", "The relaxed crystal is itself among the listed phases, one built by analogy with a form of RbNdW₂O₈.", "The band gap is indirect, from the zone-boundary point k = (0.5, 0.5, 0) to a point near k = (0, 0.5, 0). The least direct gap lies at a point near k = (0, 0.63, 0). Here k is in the reciprocal axes of the conventional cell."]}, "run_times": {"relaxation_and_ground_state": ["r²SCAN single point, 7 runs (24 atoms, spin-polarised): from 65 s (3×3×3 k-mesh) to 84 s (3×3×3 k-mesh, light settings) on 4 vCPUs (Intel Xeon), summing to 8.3 min.", "r²SCAN single point, 9 runs (spin-polarised): from 16 s (48 atoms, 12 k-points, light settings) to 34 s (24 atoms, 5×5×5 k-mesh) on 16 vCPUs, summing to 3.7 min.", "r²SCAN relaxation (24 atoms, 3×3×3 k-mesh, spin-polarised, 11 steps): 2.6 min on 16 vCPUs (Intel Xeon).", "r²SCAN single point with band energies, 4 runs (24 atoms, spin-polarised): from 52 s (5×5×5 k-mesh, bands at 45 k-points) to 2.0 min (5×5×5 k-mesh, bands at 30 k-points) on 16 vCPUs, summing to 5.0 min.", "r²SCAN+SOC single point with band energies, 2 runs (24 atoms, 3×3×3 k-mesh): 1.7 min (bands at 13 k-points) and 50 min (with a search for the band edges over many further k-points) on 16 vCPUs.", "Together these used 17 vCPU-hours."]}}